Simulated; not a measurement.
{"step": "Rh(MeCp)(chd)* → Rh(MeCp)* + chd*", "covered_by": "NH*, 9 in the cell, or 5.7 a nm²", "abbreviations": {"MeCp": "methylcyclopentadienyl, C6H7", "chd": "1,3-cyclohexadiene, C6H8"}, "face": "Rh(111)", "about": "Part of a network of reactions for the thermal atomic layer deposition of Rh on itself. The slab was cut from the crystal at rev-vdW-DF2's lattice (a = 3.811 Å), and is 6.6 Å thick, with its lowest 50% of atoms held. In rev-vdW-DF2's tests of this slab with Cl, CO and an adatom, a finer k-mesh than the energies' moved an energy of adsorption by up to 0.01 eV (0.6%), a wider cell (where the site was the same) by 0.04 eV (2.1%), and more held layers by 0.06 eV (3.0%), where the percentages are of those energies' mean size. The clean slab has no moment in rev-vdW-DF2, but r²SCAN+rVV10 has a magnetic state that is 3 meV an atom lower, which isn't used.", "method": "Plane-wave PAW DFT in our DFT code. rev-vdW-DF2 made the structures and vibrations, from starts that learned potentials proposed, and r²SCAN+rVV10, optB88-vdW and RPBE are single points on those structures. optB88-vdW is close kin to rev-vdW-DF2, so their agreement shows little. RPBE has no dispersion, so it binds large fragments too weakly, to the slab and to each other. A star marks what is adsorbed. Energies are electronic, with no zero-point energy unless they say so. PET-MAD ran with D3 dispersion. The slab is Rh100, with its lowest 50 atoms held, in a cell of 1.57 nm² by 27.5 Å, with a dipole correction. Its k-mesh is 2×2 shifted for structures and 3×3 for energies, which are extrapolated from a Gaussian smearing of 0.2 eV. Each energy had a search for lower electronic states. rev-vdW-DF2's also tested for a magnet, and the other methods have spin only where it found one. In a bond or a structure the slab's atoms are marked (s) and the layer's (l), and z is from the slab's highest atom under the layer alone. Atoms count as bonded within 1.22 times the sum of their covalent radii plus 0.1 Å, and hollows of different stacking aren't told apart. Wavenumbers are with the slab held still, so by the reduced mass the stretch of a bond to one of its atoms is too low, by up to about half where that atom is much the lighter. The layer is held still too, so the stretch of a heavy atom's bond to one of its light atoms can be several times too low. The layer's copies are spectators, and whatever the equation names is added to them. Every structure has that same count, which stay whole on the slab but are arranged anew, and its energy is taken against the layer alone, as its own search arranged it, which needn't be the lowest way. What is added can squeeze the spectators into the rest of a small cell, which can cost more than on a wide face at this coverage. Only a metal atom that is added, bare or in a complex, may bond to spectators, and not if one of its ligands is their like. Any other bond to one counts as another species, and so as another step. Whether such a layer would form, or last at a process's temperature, isn't tested here. Each reactant and product is at its lowest found, in a cell of its own with the whole layer. But Rh(MeCp)(chd)* was sought by landing the free molecule, so a lower form may lie behind a barrier. A path may pass through such a form, and the values still count from the given one.", "the_layer_alone_in_rev-vdW-DF2": {"copies_by_their_bonds": {"N to 3 Rh": 9}}, "search": "The learned potential PET-MAD began 32 scans, and refined the lowest. DFT tried 2 of its lowest paths, and a lower one may exist. Moves between sites, of the spectators too, are taken to be faster than the step.", "known_errors": ["Against 15 barriers of small molecules on Ru, Rh, Ir and NiAl, derived from measurements (three are those of functionals that match molecular beams, one of them RPBE), the mean absolute error was 0.41 eV (46% of the mean size) in rev-vdW-DF2, 0.50 (55%) in r²SCAN+rVV10, 0.35 (39%) in optB88-vdW and 0.16 (18%) in RPBE. On average rev-vdW-DF2 put the 7 from the gas 0.56 eV (77%) too low, the 5 splittings on the surface 0.29 eV (31%) too low and the 3 recombinations 0.28 eV (22%) too high. In rev-vdW-DF2, 29 differences between them of over 0.2 eV (0.87 on average) were 58% off, and 86% had the right sign. So rev-vdW-DF2 missed our pass mark (0.2 eV and 25%, with differences under 50% off and 85% right in sign). RPBE met it. Trends between faces are barely tested. No measured case had a halogen, a precursor or a large ligand, or was on Mo or a silicide.", "In all 26 whole reactions that were checked against tabulated enthalpies (of metal halides, carbonyls and RuO₄), all four methods put the way from the gaseous precursor to the film too far uphill, by a mean 1.6 to 1.9 eV a molecule (47% to 57% of the mean size). Their spread doesn't show this error, and how it's shared among the steps is unknown.", "That check is of clean faces. Among spectators only two values were checked, water's binding among O on Ru and CO's barrier to burning among O on Rh (with 0.44 of a layer, against the measured 0.5), and the mean absolute error was 0.18 eV (20% of the mean size) in rev-vdW-DF2, 0.33 (37%) in r²SCAN+rVV10, 0.18 (21%) in optB88-vdW and 0.27 (30%) in RPBE. These are too few for a pass.", "A lower arrangement may exist. A fragment that is no step's reactant has seldom had such a start.", "Of 161 random states and tops on covered faces, a search twice as long from another seed found one lower by over 0.1 eV for 29 (18%), by 1.12 eV at most, and only a higher one for 25. It found one for 1 of the 2 that had none.", "In 14 random cases with no spin in the narrower cells, VASP's r²SCAN+rVV10 gave the saddles' heights over their two ends within 0.008 eV of this program's on average (1.0% of their mean size), and 0.04 eV at worst."], "outcome": "The top is a saddle that was converged on DFT's forces, with a negative curvature along its mode. DFT relaxations from its two sides gave the structures before and after it. Those could stop at 0.05 eV/Å, so either may be a shelf and no true minimum. It's the highest point of a path of several stages, not all of which DFT followed. The reactants are still whole on both sides of this saddle, so it only changes how they're bound. A further search went on from there towards the products, and its top lies 0.47 eV lower in rev-vdW-DF2.", "top_above_the_reactants_eV": {"covered": {"rev-vdW-DF2": 1.53, "r²SCAN+rVV10": 1.63, "optB88-vdW": 1.47, "RPBE": 1.5, "range": "0.16 eV, 10% of their mean size (0.16 eV without RPBE)"}, "clean": {"rev-vdW-DF2": 0.96, "r²SCAN+rVV10": 1.06, "optB88-vdW": 0.94, "RPBE": 1.14}}, "top_above_the_free_molecule_eV": {"covered": {"rev-vdW-DF2": 0.6, "r²SCAN+rVV10": 0.48, "optB88-vdW": 0.34, "RPBE": 1.88, "range": "1.54 eV, 187% of their mean size (0.26 eV without RPBE)", "signs": "agree"}, "clean": {"rev-vdW-DF2": -0.39, "r²SCAN+rVV10": -0.67, "optB88-vdW": -0.43, "RPBE": 1.65}}, "rise_of_the_top_from_the_clean_face_eV": {"rev-vdW-DF2": 0.99, "r²SCAN+rVV10": 1.16, "optB88-vdW": 0.77, "RPBE": 0.23, "range": "0.93 eV, 118% of their mean size (0.39 eV without RPBE)", "signs": "agree"}, "rates": {"about": "By transition-state theory, at kT/h over the highest in free energy of the top and the two sides, with no tunnelling, diffusion or count of equivalent paths. Where two fragments meet, a constant is per site, and is to be multiplied by both coverages. The adsorbate's atoms vibrate harmonically on a rigid slab, with imaginary modes and those under 50 cm⁻¹ raised to that, which understates the entropy of what is loosely bound. They leave out the layer's own vibrations and the entropy of its arrangements. The products apart have no energy here, so no rise to them is counted.", "°C": [200, 300, 400], "forward": {"rev-vdW-DF2_zero_point_change_to_the_top_eV": -0.09, "rev-vdW-DF2_prefactor_over_the_top_at_300_°C_per_s": "2.8e+13", "log10_rate_constant_per_s": {"rev-vdW-DF2": [-2.0, 0.8, 2.7], "r²SCAN+rVV10": [-3.0, -0.1, 2.0], "optB88-vdW": [-1.4, 1.3, 3.2], "RPBE": [-1.7, 1.0, 2.9], "range": [1.6, 1.4, 1.2], "range_without_RPBE": [1.6, 1.4, 1.2]}}, "from_the_gas": {"about": "Of an ideal gas that is trapped at every collision, and then either leaves or takes this step, on 15 sites a nm². It assumes a free way to where the path begins, which may be a ready hole in the layer, so the real chance may be orders of magnitude lower.", "collisions_per_site_and_s_at_10_Pa": [5000.0, 4500.0, 4200.0], "log10_chance_per_collision_if_the_way_in_is_free": {"rev-vdW-DF2": [-10.6, -9.3, -8.5], "r²SCAN+rVV10": [-9.3, -8.3, -7.5], "optB88-vdW": [-7.8, -7.0, -6.5], "RPBE": [-24.1, -20.6, -18.0], "range": [16.3, 13.6, 11.5], "range_without_RPBE": [2.8, 2.3, 2.0]}}}, "in_rev-vdW-DF2": {"apart": {"Rh(MeCp)(chd)*": "no bond to the slab"}, "along_the_path": {"before": {"eV_against_the_top_on_the_structures_mesh": -1.47, "parting_Rh1–C17_Å": 2.13, "bonded": "no bond to the slab"}, "top": {"eV_against_the_top_on_the_structures_mesh": 0.0, "parting_Rh1–C17_Å": 2.12, "bonded": "no bond to the slab"}, "after": {"eV_against_the_top_on_the_structures_mesh": -0.4, "parting_Rh1–C17_Å": 2.15, "bonded": "no bond to the slab; Rh to a spectator's N; Rh to a spectator's H"}}, "at_the_top": {"bonds_to_the_slab_Å": "none, and the nearest contact is 2.16 Å", "own_bonds_Å": {"Rh1–C6": 2.18, "C2–C6": 1.49, "Rh1–C7": 2.24, "C6–C7": 1.46, "Rh1–C9": 2.23, "C7–C9": 1.4, "Rh1–C11": 2.19, "C9–C11": 1.46, "Rh1–C13": 2.27, "C6–C13": 1.44, "C11–C13": 1.42, "Rh1–C17": 2.12, "C15–C17": 1.46, "Rh1–C19": 2.14, "C17–C19": 1.43, "C19–C21": 1.52, "C21–C24": 1.53, "C15–C27": 1.35, "C24–C27": 1.5}, "bader_charge_e": -0.07, "bader_charges_e": {"Rh1": 0.33, "C2": 0.04, "C6": -0.06, "C7": -0.08, "C9": -0.08, "C11": -0.1, "C13": -0.1, "C15": -0.05, "C17": -0.17, "C19": -0.14, "C21": 0.06, "C24": 0.05, "C27": -0.07}, "work_function_eV": {"the_layer_alone": 3.68, "with_it": 3.59}, "wavenumbers_cm-1": "156i 25 33 38 45 56 68 72 83 105 139 153 174 235 277 319 342 365 375 423 476 498 527 557 582 612 674 727 744 760 775 790 822 838 871 885 890 906 924 950 955 981 991 1003 1004 1027 1035 1039 1086 1133 1149 1211 1214 1239 1278 1293 1301 1322 1338 1359 1375 1392 1405 1410 1425 1428 1433 1450 1579 2722 2828 2856 2925 2952 2960 2982 2990 3026 3028 3061 3066 3131 3135 3151", "to_the_nearest_spectators_Å": ["H22–H(l) 2.26", "Rh1–H(l) 2.35", "H12–H(l) 2.47"], "structure_Å": "Rh1 0.00 0.00 4.03; C2 -2.06 0.32 6.51; H3 -2.66 1.08 5.99; H4 -1.30 0.83 7.11; H5 -2.73 -0.22 7.20; C6 -1.44 -0.63 5.54; C7 -0.22 -1.39 5.78; H8 0.40 -1.33 6.67; C9 0.04 -2.15 4.62; H10 0.89 -2.80 4.44; C11 -1.05 -1.89 3.67; H12 -1.12 -2.32 2.67; C13 -2.00 -1.04 4.29; H14 -2.94 -0.70 3.86; C15 -0.12 2.90 3.51; H16 -0.94 3.31 2.92; C17 0.58 1.73 2.97; H18 0.44 1.53 1.88; C19 1.72 1.21 3.65; H20 2.45 0.67 3.04; C21 2.32 2.04 4.77; H22 3.02 2.78 4.32; H23 2.93 1.42 5.44; C24 1.27 2.81 5.58; H25 0.77 2.10 6.28; H26 1.75 3.57 6.22; C27 0.21 3.44 4.71; H28 -0.35 4.29 5.10; H(l) 3.53 3.35 2.19; H(l) 0.89 -1.11 2.17; H(l) -3.20 -3.55 2.16"}}, "notes": ["Rh(MeCp)(chd)* is bound differently on the clean face (C to 1 Rh (×4)), so the two faces' values are of unlike states.", "On the clean face, the saddle's mode hardly changes the reacting Rh–C distance, so it's mainly another motion, such as a turn, a slide or an approach to the slab.", "In RPBE the reactant lies above the free molecule at this structure, so barriers and rates from that state mean little there."], "doubts": ["Some of these results are doubtful; see the notes after them."], "notes_on_the_results": {"doubts": ["The clean face's top has a moment, but r²SCAN+rVV10 would make the whole slab a magnet. So that method ran without spin, and its energy includes rev-vdW-DF2's change with spin, of -0.02 eV."]}, "run_times": ["a search for a fragment's layers with the learned potential PET-MAD (162 atoms): 2,649 s on 16 vCPUs (AMD EPYC).", "anneals by molecular dynamics, and relaxations with a learned potential, and not DFT (118 atoms): 111 s on one shared H100.", "relaxations with a learned potential, and not DFT (118 atoms): 1 s on one shared H100.", "rev-vdW-DF2 relaxation of a slab in our DFT code, 4 runs (118 atoms): 83 to 121 s each on 16 vCPUs (AMD EPYC).", "rev-vdW-DF2 single point on a slab in our DFT code, with a search for lower electronic states, 4 runs (118 to 146 atoms): 78 to 1,631 s each on 16 vCPUs (AMD EPYC, Intel Xeon).", "a search for a fragment's poses with the learned potential PET-MAD (128 atoms): 1,132 s on 16 vCPUs (AMD EPYC).", "a search for a step's saddles with the learned potential PET-MAD, 3 runs (128 to 146 atoms): 2,115 to 11,138 s each on 16 vCPUs (AMD EPYC, Intel Xeon).", "a search for a fragment's poses among spectators with the learned potential PET-MAD (146 atoms): 641 s on 16 vCPUs (Intel Xeon).", "rev-vdW-DF2 search for a saddle and its ends in our DFT code, with the learned potential PET-MAD choosing the steps, 2 runs (146 atoms): 10,061 to 11,655 s each on 16 vCPUs (Intel Xeon).", "r²SCAN+rVV10 single point on a slab in our DFT code, with a search for lower electronic states, 2 runs (118 to 146 atoms): 411 to 1,046 s each on 16 vCPUs (AMD EPYC, Intel Xeon).", "optB88-vdW single point on a slab in our DFT code, with a search for lower electronic states, 2 runs (118 to 146 atoms): 148 to 174 s each on 16 vCPUs (AMD EPYC).", "RPBE single point on a slab in our DFT code, with a search for lower electronic states, 2 runs (118 to 146 atoms): 116 to 134 s each on 16 vCPUs (AMD EPYC, Intel Xeon).", "rev-vdW-DF2 force constants of an adsorbate by finite differences in our DFT code, 5 runs (146 atoms): 1,300 to 2,944 s each on 16 vCPUs (AMD EPYC, Intel Xeon)."]}